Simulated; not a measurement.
{"formula": "MnHfSb2O8", "space_group": "Cmmm", "property": "orbital make-up of the electronic states", "method": {"name": "r²SCAN+U (U = 1.7 eV on Mn), with Löwdin's projections of the states", "program": "our DFT code", "known_error": "In our tests on eleven compounds of Cr to Ni, VASP's U, which acts on other orbitals than our DFT code's, gave the d states 1 to 9 points more of the valence edge, in one made the lowest empty state another band's, and moved the d states' centre up by up to 0.4 eV and the anion's p down by up to 0.6 in the five where those were compared, while another choice of orbitals often changes a share by 10 to 60% of itself."}, "notes": ["Our DFT code projects the states on free atoms' orbitals, made orthogonal by Löwdin's method, and our own script averages over energy, so counts and shares are approximate.", "A shell's centre is the mean energy of the middle 80% of its filled states, over all its element's atoms, and its marks are the means around their 10% and 90% points. Its count includes its share of the bonds, so a formally empty shell has one too.", "What a shell has below the lowest energy that is counted, as in the 2s bands of N, O and F, is left out, so its count can be short.", "Energies are from the valence-band top, and states are counted down to −12 eV, or −17 for Sb 5s. A shell may have gaps between its marks, so its centre is a mean and needn't be a level. Weight in a distant band can pull a mark far out, and the centre too.", "The U lowers the filled states of the shell that it acts on and raises the empty ones, so these figures depend on its size.", "The shares of the highest filled and the lowest empty state are means over any states that are degenerate with them. Those within 0.3 eV can differ, since a flatter band nearby can outweigh that state.", "The rest of the states lies in shells that aren't named, such as most elements' outer s, or in no orbital, as between the atoms. Most metals' empty p shells aren't projected on, so their neighbours' counts and shares take in part of that weight.", "These states are calculated without spin–orbit coupling, which would split Hf 5d and Sb 5p.", "The remaining notes are on the crystal's structure and ground state.", "In our tests on oxides of divalent Mn or Ni, the gap in r²SCAN with a U was mostly too narrow, by up to 1.8 eV.", "r²SCAN+U can choose the wrong magnetic order, or give one to a crystal that really has none."], "values": {"filled_shells": {"Mn 3d": {"electrons_per_atom": 5.1, "centre_eV": -2.21, "lower_mark_eV": -4.9, "upper_mark_eV": -0.2}, "Hf 5d": {"electrons_per_atom": 1.7, "centre_eV": -4.96, "lower_mark_eV": -7.5, "upper_mark_eV": -2.9}, "Sb 5s": {"electrons_per_atom": 0.7, "centre_eV": -9.72, "lower_mark_eV": -10.5, "upper_mark_eV": -7.8}, "Sb 5p": {"electrons_per_atom": 1.1, "centre_eV": -6.36, "lower_mark_eV": -7.3, "upper_mark_eV": -4.3}, "O 2p": {"electrons_per_atom": 5.0, "centre_eV": -4.12, "lower_mark_eV": -7.3, "upper_mark_eV": -2.2}}, "shares_within_0.3_eV_of_the_valence_band_top_percent": {"Mn 3d": 57, "O 2p": 36, "Sb 5p": 1, "Hf 5d": 1, "Sb 5s": 1, "the rest": 5}, "shares_within_0.3_eV_of_the_conduction_band_bottom_percent": {"Sb 5s": 35, "O 2p": 22, "Hf 5d": 8, "Mn 3d": 5, "Sb 5p": 1, "the rest": 30}, "shares_of_the_highest_filled_state_percent": {"Mn 3d": 53, "O 2p": 41, "Sb 5s": 1, "the rest": 4}, "shares_of_the_lowest_empty_state_percent": {"Sb 5s": 34, "O 2p": 19, "Hf 5d": 8, "Mn 3d": 6, "Sb 5p": 1, "the rest": 33}}, "structure": {"cell": {"a": 6.668, "b": 6.902, "c": 6.286}, "sites": [["Mn", "2a", 0, 0, 0], ["Hf", "2d", 0, 0, 0.5], ["Sb", "4l", 0, 0.5, 0.2463], ["O", "4i", 0, 0.3145, 0], ["O", "4j", 0, 0.3108, 0.5], ["O", "8o", 0.2084, 0, 0.261]], "relaxed_in": "r²SCAN+U (U = 1.7 eV on Mn)", "starting_structure": "a calculated one from the Alexandria database"}, "ground_state": {"method": "r²SCAN+U", "program": "our DFT code", "energy_above_hull_meV_per_atom": 29, "magnetic_order": "antiferromagnetic"}, "run_times": {"this_property": ["Our DFT code, r²SCAN+U single point with density of states (24 atoms, 96 k-points, 768-point k-mesh for the density of states, spin-polarised): 90 s on 16 vCPUs (AMD EPYC)."]}}